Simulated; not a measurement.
{"formula": "Rb2ThF6", "space_group": "P-62m", "property": "effective masses", "method": {"name": "r²SCAN without spin–orbit coupling or phonons, as the bare bands' conductivity masses, averaged over each edge's carriers at 300 K", "program": "The DFT code and BoltzTraP2 26.3.1"}, "notes": ["A carrier's mass is the harmonic mean over directions.", "The distance to the next band is the least at one k-point, among the states within 0.1 eV of the edge.", "A density-of-states mass gives the effective density of states at 300 K, and can lie under the conductivity mass where a band isn't parabolic.", "In reality an actinide's 5f bands are much changed by spin–orbit coupling and by correlation, which are left out, so the figures for any edge that is made of them are only a rough guide.", "Coordinates of k are in the reciprocal axes of the conventional cell.", "The remaining notes are on the crystal's structure and ground state.", "The gap of a halide in r²SCAN is typically 25 to 35% too narrow, by our tests."], "caution": "Some of these results are doubtful; see the notes after them.", "structure": {"cell": {"a": 6.854, "c": 3.837}, "sites": [["Rb", "2c", "1/3", "2/3", 0], ["Th", "1b", 0, 0, 0.5], ["F", "3f", 0.2201, 0, 0], ["F", "3g", 0.6657, 0, 0.5]], "relaxed_in": "r²SCAN", "starting_structure": "a measured one from the Crystallography Open Database"}, "values": {"electron_mass_mₑ": 2.6, "electron_masses_by_direction_mₑ": {"in the ab plane": 3.7, "along c": 1.6}, "electron_density_of_states_mass_mₑ": 2.1, "effective_density_of_conduction_states_at_300_K_per_cm3": 7.7e+19, "conduction_bottom_at": "Γ", "distance_to_the_next_conduction_band_eV": 0.49, "hole_mass_mₑ": 11, "hole_masses_by_direction_mₑ": {"in the ab plane": 25, "along c": 5.3}, "hole_density_of_states_mass_mₑ": 23, "effective_density_of_valence_states_at_300_K_per_cm3": 2.8e+21, "valence_top_at": "near k = (0.5, 0, 0.36)", "distance_to_the_next_valence_band_eV": 0.0}, "ground_state": {"method": "r²SCAN", "program": "dft", "energy_above_hull_meV_per_atom": 0, "magnetic_order": "none"}, "notes_on_the_results": {"on_the_method": {"known_error": "We have no test on bands as narrow as its holes', whose masses depend strongly on the functional, and whose real carriers often hop as small polarons."}}, "run_times": {"this_property": ["r²SCAN single point with band energies, 3 runs (9 atoms, 96 k-points): from 12 s (bands at 42 k-points) to 21 s (bands at 164 k-points) on 4 vCPUs, summing to 51 s.", "r²SCAN single point with band energies, 2 runs (9 atoms, 96 k-points, bands at 320 k-points): 11 s each on 16 vCPUs (AMD EPYC).", "BoltzTraP2, band interpolation and Boltzmann transport (9 atoms, 11 bands, 176 irreducible k-points): 10 s on 4 vCPUs (Intel Xeon).", "Together these used 9.9 vCPU-minutes."]}}